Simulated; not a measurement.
{"formula": "LaIn(PO4)2", "space_group": "P-3", "property": "electronic permittivity and Born charges", "method": {"name": "HSE06 perturbation theory, with the ions held, on the structure from r²SCAN", "program": "dft", "known_error": "In our tests of HSE06 on 19 crystals without moments, the electronic permittivity was typically 2% from the measured one, and at worst 35% too low."}, "notes": ["The indices and the reflectance, at normal incidence, hold well below the gap and above the vibrations, and the polarisability is by Clausius and Mossotti's relation. A single permittivity is a mean over directions, and the single index and the reflectance follow from the mean electronic permittivity. The principal indices are listed lowest first, and the birefringence is their spread.", "Tensors have x along a and y in the plane of a and b, and a Born tensor is that of the atom at its site's listed position, with a row for each direction of the field. An element's sites are numbered in the structure's order.", "The remaining notes are on the crystal's structure and ground state.", "The gap in r²SCAN is typically 20 to 30% too narrow, by our tests."], "caution": "Some of these results are doubtful; see the notes after them.", "values": {"electronic_permittivity": 3.01, "refractive_index": 1.74, "principal_refractive_indices": [1.729, 1.729, 1.75], "birefringence": 0.021, "reflectance_below_the_gap": 0.072, "electronic_polarisability_Å3_per_formula_unit": 15.0, "electronic_permittivity_tensor": [[2.99, 0, 0], [0, 2.99, 0], [0, 0, 3.06]], "born_charges_e": [{"site": "La", "mean": 4.12, "tensor": [[4.13, 0.1, 0], [-0.1, 4.13, 0], [0, 0, 4.09]]}, {"site": "In", "mean": 3.62, "tensor": [[3.27, 0.27, 0], [-0.27, 3.27, 0], [0, 0, 4.31]]}, {"site": "P", "mean": 3.47, "tensor": [[3.79, -0.44, 0], [0.44, 3.79, 0], [0, 0, 2.85]]}, {"site": "O1", "mean": -1.76, "tensor": [[-1.71, 0.06, 0], [-0.06, -1.71, 0], [0, 0, -1.86]]}, {"site": "O2", "mean": -1.86, "tensor": [[-1.11, -0.09, 0.05], [-0.22, -2.74, 0.4], [0.1, 0.41, -1.73]]}]}, "structure": {"cell": {"a": 5.008, "c": 7.201}, "sites": [["La", "1a", 0, 0, 0], ["In", "1b", 0, 0, 0.5], ["P", "2d", "1/3", "2/3", 0.2328], ["O", "2d", "1/3", "2/3", 0.0204], ["O", "6g", 0.0872, 0.3438, 0.2981]], "relaxed_in": "r²SCAN", "starting_structure": "a calculated one from the Alexandria database"}, "ground_state": {"method": "r²SCAN", "program": "dft", "energy_above_hull_meV_per_atom": 57, "magnetic_order": "none"}, "notes_on_the_results": {"notes": ["The structure's stability wasn't tested in HSE06. In r²SCAN a vibration at Γ is imaginary, at 32i cm⁻¹."]}, "run_times": {"this_property": ["HSE06 single point (12 atoms, 18 k-points): 4 s on 16 vCPUs (AMD EPYC).", "HSE06 DFPT permittivity and Born charges with their ground state (12 atoms, 18 k-points, further k-points of its own for the field's response): 17 s on 16 vCPUs (AMD EPYC).", "Together these used 5.6 vCPU-minutes."]}}